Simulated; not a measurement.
{"formula": "LuScO3", "space_group": "P6_3/mmc", "property": "spin–orbit splittings at the band edges", "method": {"name": "r²SCAN with spin–orbit coupling", "program": "dft", "known_error": "In our tests on 11 semiconductors with no atom heavier than tellurium, r²SCAN's split-off energies were typically 5% under the measured ones (in Carrier and Wei, arXiv:cond-mat/0403409), while its gaps are usually too narrow, and its spin splittings have had only one test against measurement (Sakano et al., arXiv:1205.3005)."}, "notes": ["The bands, and so the gap, were made self-consistent with spin–orbit coupling, with no atom moved.", "The crystal has an inversion, which with time reversal keeps every level twofold, so no band's spins are split.", "r²SCAN puts lutetium's filled 4f level too high, so it may form the valence top here or mix into it, where a real crystal's doesn't.", "The remaining notes are on the crystal's structure and ground state.", "The gap in r²SCAN is typically 20 to 30% too narrow, by our tests."], "caution": "The crystal's structure or ground state is in some doubt; see the notes after the results.", "structure": {"cell": {"a": 3.508, "c": 12.288}, "sites": [["Lu", "2a", 0, 0, 0], ["Sc", "2c", "1/3", "2/3", 0.25], ["O", "2b", 0, 0, 0.25], ["O", "4f", "1/3", "2/3", 0.0816]], "relaxed_in": "r²SCAN", "starting_structure": "a calculated one from the Alexandria database"}, "values": {"r²SCAN_gap_without_the_coupling_eV": 3.46, "r²SCAN_gap_with_the_coupling_eV": 3.36, "valence_top_at": "Γ", "conduction_bottom_at": "K", "valence_spin_splitting_meV": 0, "valence_spin_splitting_coefficient_α_eV_Å": 0, "conduction_spin_splitting_meV": 0, "conduction_spin_splitting_coefficient_α_eV_Å": 0}, "ground_state": {"method": "r²SCAN", "program": "dft", "energy_above_hull_meV_per_atom": 59, "magnetic_order": "none"}, "notes_on_the_results": {"notes": ["Without the coupling, neither edge is a threefold level that lies clear of the other bands, so no split-off energy is given.", "The remaining notes are on the crystal's structure and ground state.", "Another structure of this formula, one from the Materials Project in space group Pnma, lies 16 meV per atom below the crystal."]}, "run_times": {"this_property": ["r²SCAN+SOC single point with band energies (10 atoms, 98 k-points, with a search for the band edges over many further k-points): 12 s on 16 vCPUs (AMD EPYC)."]}}